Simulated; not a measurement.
{"formula": "Ca4PtAu", "space_group": "P4/mmm", "property": "optical response and colour of a metal", "method": {"name": "r²SCAN", "program": "dft", "known_error": "In our tests on 21 metals, its reflectance near 633 nm missed the measured one by 4 percentage points in the median, but by 19 to 28 in copper, TiN and AuAl₂, and in an earlier test by 38 in VN."}, "notes": ["The spectrum is that of independent particles, without local fields or spin–orbit coupling. The free electrons' damping isn't calculated, but taken as 0.1 eV. The transitions between bands are smeared by 0.1 eV, and their lifetimes, which would smooth peaks and dips, are left out.", "A reflectance is a flat surface's at normal incidence, and the colour is that of its mirror reflection in daylight. They and ε are means over polarisations. The film is free-standing and has that mean ε, and the sunlight is AM1.5G. The sphere is far smaller than the wavelength, and a value for a range is a mean over photon energy. The dip is the lowest clear local minimum from 390 to 750 nm, and its place is only rough.", "The lowest plasmon is taken as the first energy at which ε₁ rises through zero with an ε₂ under 2, or under 5 if that zero is sharp. The strongest peak of energy loss can lie far higher."], "structure": {"cell": {"a": 4.984, "c": 7.089}, "sites": [["Ca", "4i", 0, 0.5, 0.2423], ["Pt", "1a", 0, 0, 0], ["Au", "1d", 0.5, 0.5, 0.5]], "relaxed_in": "r²SCAN", "starting_structure": "a calculated one from the Alexandria database"}, "values": {"unscreened_plasma_energy_of_free_electrons_eV": 3.37, "polarisation_of_plasmon_and_onset": "none, as they are those of the mean ε", "lowest_plasmon_eV": 3.32, "interband_onset_eV": null, "width_of_clear_window_above_plasmon_eV": 0.0, "reflectance_percent": {"450 nm": 64, "550 nm": 77, "633 nm": 68, "650 nm": 67}, "permittivity_at_633_nm": {"ε1": -12, "ε2": 17}, "dip_in_reflectance": {"wavelength_nm": 430, "reflectance_percent": 51}, "interband_ε2": {"0.5 eV": 23, "0.75 eV": 27, "1 eV": 25, "1.25 eV": 22, "1.5 eV": 26, "2 eV": 16, "3 eV": 2.6, "5 eV": 4.3}, "plasmonic_quality_−ε1/ε2_at_633_nm": 0.72, "colour_CIELAB": {"L*": 90, "a*": -10, "b*": 7, "C*": 12}, "sunlight_absorbed_by_an_opaque_piece_percent": 38, "daylight_through_a_10_nm_film_percent": 39, "width_of_hyperbolic_range_eV": 0.0, "absorption_of_a_small_sphere_in_water_um2_per_um3": {"400 to 700 nm": 54, "700 to 1350 nm": 5.7}, "mean_interband_ε2_from_800_to_2500_nm": 25}, "ground_state": {"method": "r²SCAN", "program": "dft", "energy_above_hull_meV_per_atom": 46, "magnetic_order": "none"}, "notes_on_the_results": {"notes": ["The free electrons' plasma energy is 3.37 eV (3.3 across c and 3.5 along c). The mean ε₁ first rises through zero at 0.69 eV, but with an ε₂ of 28 that is too damped to count as a plasmon. The lowest zero that is sharp, or has little loss, is the plasmon at 3.32 eV. By axis, the lowest plasmons are: 3.32 eV (a zero at 0.70 eV is too damped) across c and 3.33 eV (a zero at 0.67 eV is too damped) along c.", "Up to 8 eV, the mean ε₂ of the transitions between bands has 5 peaks, of which the lowest in energy and the most prominent are 29 at 0.8 eV, 26 at 1.5 eV, 4.1 at 4.1 eV and 6.3 at 5.7 eV. It is already over 1 at 0.3 eV, the lowest energy that is looked at, so no onset is given. It is over 1 at the plasmon, so no clear window, in which it would stay under 1, opens there.", "Between 0.5 and 5 eV, a small sphere of it in water absorbs with its most prominent peak at 2.72 eV, where its cross-section for each volume is 160 μm² per μm³ and ε is −4.0 + 1.6i for the polarisation that absorbs most. The sphere's plasmon needs ε₁ near −3.5 and a small ε₂.", "From 4.19 eV to 4.31 eV, ε₁ is negative for one polarisation and positive for another. But to count as hyperbolic it has to be larger in size than ε₂ in both, and no such range is 0.05 eV wide. Within that stretch it comes nearest at 4.24 eV, where ε is 0.42 + 3.5i across c and −0.30 + 3.5i along c."]}, "run_times": {"this_property": ["r²SCAN single point with independent-particle optics (6 atoms, 360 k-points, 180-point k-mesh for the optics, 114 bands, k·p interpolation between the k-points): 44 s on 4 vCPUs (AMD EPYC)."]}}